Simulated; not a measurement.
{"formula": "La4Ni3RuSi4", "space_group": "P-4m2", "property": "Bader charges", "method": {"name": "r²SCAN, with Bader's analysis of the density", "program": "our DFT code", "known_error": "In our tests on over 100 crystals, our DFT code's and VASP's mean charges of an element differed by 0.01 e in the median, and by about 0.3 e at most, in perchlorates, where our DFT code's match a calculation with all the electrons."}, "notes": ["Sites are numbered by element in the order of the structure's list, and are given only where an element's atoms differ by 0.05 e or more.", "A Bader charge is not an oxidation state: in a salt it's usually smaller, and in an alloy it also counts how the atoms share the space.", "Our own script averages the atoms' charges, and gives any maximum of the density on a bond between two like atoms of a non-metal or metalloid to those atoms.", "Electrons between the atoms, as in an electride, count as an atom's unless the density has a maximum there."], "caution": "The crystal's structure or ground state is in some doubt; see the notes after the results.", "structure": {"cell": {"a": 4.127, "c": 14.456}, "sites": [["La", "2g", 0, 0.5, 0.1512], ["La", "2g", 0, 0.5, 0.6598], ["Ni", "1a", 0, 0, 0], ["Ni", "1b", 0.5, 0.5, 0], ["Ni", "1c", 0.5, 0.5, 0.5], ["Ru", "1d", 0, 0, 0.5], ["Si", "2g", 0, 0.5, 0.4147], ["Si", "2g", 0, 0.5, 0.9204]], "relaxed_in": "r²SCAN", "starting_structure": "a calculated one, made by putting other elements into a structure from the Materials Project or the Crystallography Open Database and relaxing it with the learned potential PET-OMat"}, "values": {"mean_charges_e": {"La": 1.24, "Ni": -0.52, "Ru": -1.1, "Si": -0.57}, "charges_of_unlike_sites_e": {"Ni1": -0.57, "Ni2": -0.57, "Ni3": -0.42, "Si1": -0.47, "Si2": -0.68}, "mean_basin_volumes_Å3": {"La": 25.5, "Ni": 13.7, "Ru": 18.9, "Si": 21.0}}, "ground_state": {"method": "r²SCAN", "program": "our DFT code", "energy_above_hull_meV_per_atom": 40, "magnetic_order": "ferromagnetic", "kind_of_order_is_decided_in_this_method": false}, "notes_on_the_results": {"notes": ["The remaining notes are on the crystal's structure and ground state.", "The magnetic order is undecided, since the lowest states are too close to rank with confidence. DFT often gives a metal weak moments that the real one lacks, so this one's may not be real."]}, "run_times": {"this_property": ["Our DFT code, r²SCAN single point with Bader charges (12 atoms, 392 k-points, spin-polarised): 56 s on 16 vCPUs (AMD EPYC)."]}}